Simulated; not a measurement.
{"material": "amorphous B₂O₃ on monolayer WS₂", "family": "amorphous insulators on monolayer channels", "design": {"channel": "WS2", "host": "B", "guest": null, "share": 0.4, "nitrogen": 0}, "what": "one periodic stack of amorphous B₂O₃ and monolayer WS₂, with two interfaces", "formula": "W12B58H8O91S24", "method": "A stack is periodic, with one perfect trigonal prismatic sheet of 12 formula units between the two faces of a film of the insulator. The film was melted and quenched alone by the learned potential PET-MAD, with every mass set to 25 u, and four hydrogens on each face, which extra anions balance (two H₂O in an oxide). Restraints kept it within 21 Å, the anions apart, and each hydrogen on an anion near its face. That potential, with D3's dispersion, laid the sheet on the film and set the stack's height. Then r²SCAN+rVV10 relaxed its atoms for up to about eight steps at Γ, and r²SCAN at one other k-point lined up the sheet and the film's middle by the potentials at their atoms. The insulator's edges are medians over 6 cells of the glass alone, which PET-MAD quenched and r²SCAN relaxed. They are from PBE0 with 1/ε∞ of exact exchange, in one snapshot of PET-MAD's zero-point and 300 K vibrations. The sheet is cut from the 2H crystal, as r²SCAN+rVV10 relaxes that. Its edges are the free sheet's in HSE06, each moved as spin–orbit coupling moves r²SCAN's. The code is our DFT code, but for the crystal, the spin–orbit shifts and the glass's ε∞, which are VASP's. VASP is version 6.6.1, in our patched build r9 for the channel, and its unpatched build for the permittivity. Stacks and cells of the glass are tested by their structures, with limits of our own, and those that fail are left out of the means. A stack fails if its film flew apart in the melt, if its film is polarised, if it holds a molecule of N₂, or if it partly crystallised. A cell of the glass fails for either of the last two reasons, and also counts as partly crystallised if neighbouring cations' bond-order vectors q₆ overlap by over 0.5 on average. One with a bond between two anions is also run in r²SCAN on 2×2×2 k-points, and fails unless it has a gap of at least 0.5 eV there. Any that fail several tests are counted under only one. The method's own check against measurements was made without these tests. A film counts as polarised if its ions' formal charges, such as −2 for O, add up to a dipole of over 15 e Å, or if its potential varies by over 1 eV with depth. That potential is r²SCAN's at the atoms, less the bulk glass's, averaged over each of six layers 3 Å deep, and without the part that the two surfaces share in the median of this design's films. In 2 of the 6 cells of the glass that count, the relaxation stopped with a force of over 0.1 eV/Å left. The largest is 0.24 eV/Å. In 1 of the 6 cells of the glass that count, the conduction edge passes over a different number of empty levels in the snapshot than at rest, so its shift with the vibrations is partly a change of level.", "check_against_measurements": {"summary": "This method failed its check, against 20 barriers for holes by photoemission on MoS₂ and WS₂ of one or more layers. A change of insulator was 1.31 eV off (root mean square), where 0.5 was allowed and predicting no change gives 1.28. The values were 1.0 eV off, and the worst, one each of TiO₂ and ZnO, 2.5 eV. Three changes of channel on silica were 0.95 eV off, against 0.57. Six conduction edges by internal photoemission were from 0.4 eV too low to 1.4 eV too high. These figures are from before hydrogen was tethered to the anions in the melt. The channel's gap, which the barrier for electrons subtracts, is unchecked, as are the density, the permittivity and the bonds.", "properties": {}}, "caveats": ["A stack has a gap if r²SCAN gives it over 0.3 eV at its one k-point. The others are averaged in, and the mean is unsound if they are the majority.", "By our own rule, a cell is partly crystallised if its cations' strongest Bragg peak is over half a perfect crystal's. Glassy ones have 0.15 to 0.4 of it, and some lie between.", "The hybrid's gaps of these glasses can miss those of real films by about 2 eV either way. Silica's is 9.9 eV against a measured 8.9 (Afanas'ev and Stesmans, 2000).", "The quick quench leaves defects in some films, such as molecules of water, or silicon with under four anions."], "caution": "Some of these results are doubtful; see the notes after them.", "this_stack": {"electron_barrier_ev": 2.881, "hole_barrier_ev": 5.413, "r2scan_gap_at_one_k_point_ev": 2.485}, "mean_of_all_stacks": {"electron_barrier_ev": 3.292, "hole_barrier_ev": 5.002, "percent_with_a_gap": 100.0}, "stacks_in_the_mean": "9 of 16", "partly_crystallised": false, "strongest_bragg_peak_of_the_cations": 0.138, "closest_pair_across_without_hydrogen": {"atoms": "S–O", "angstrom": 3.1}, "hydrogens_on_no_anion": 0, "oxygens_with_two_or_more_hydrogens": 0, "quench_ps": 14.7, "structure_from_learned_potential": {"lattice_angstrom": [[10.97, 0.0, 0.0], [-5.485, 9.5, 0.0], [0.0, 0.0, 27.478]], "sites_fractional": [["W", 0.1591, 0.6699, 0.0535], ["S", 0.8255, 0.3364, 0.9976], ["S", 0.8256, 0.338, 0.1113], ["W", 0.3263, 0.0038, 0.054], ["S", 0.992, 0.6704, 0.9971], ["S", 0.993, 0.6706, 0.1105], ["W", 0.1597, 0.171, 0.0541], ["S", 0.8261, 0.8374, 0.9979], ["S", 0.8262, 0.8372, 0.1111], ["W", 0.3257, 0.5033, 0.0541], ["S", 0.9924, 0.1713, 0.9979], ["S", 0.9936, 0.1714, 0.1113], ["W", 0.4931, 0.8375, 0.0538], ["S", 0.1584, 0.5021, 0.9974], ["S", 0.159, 0.5046, 0.1105], ["W", 0.4923, 0.337, 0.0539], ["S", 0.1592, 0.0038, 0.9973], ["S", 0.1598, 0.0043, 0.1108], ["W", 0.6589, 0.67, 0.0541], ["S", 0.3254, 0.3372, 0.997], ["S", 0.3259, 0.3371, 0.1108], ["W", 0.8263, 0.0042, 0.0545], ["S", 0.4926, 0.6707, 0.9972], ["S", 0.4921, 0.6708, 0.1107], ["W", 0.6588, 0.1705, 0.0545], ["S", 0.3262, 0.8371, 0.9969], ["S", 0.3257, 0.8361, 0.1102], ["W", 0.825, 0.5033, 0.054], ["S", 0.4927, 0.17, 0.997], ["S", 0.4916, 0.1706, 0.111], ["W", 0.9926, 0.8372, 0.0541], ["S", 0.6592, 0.504, 0.997], ["S", 0.6589, 0.5037, 0.1109], ["W", 0.992, 0.3371, 0.0545], ["S", 0.661, 0.005, 0.9977], ["S", 0.6587, 0.0036, 0.1112], ["B", 0.4324, 0.0359, 0.3773], ["O", 0.6817, 0.8865, 0.6935], ["B", 0.9639, 0.7335, 0.313], ["O", 0.6555, 0.4125, 0.6608], ["B", 0.825, 0.3887, 0.7712], ["B", 0.5677, 0.0834, 0.7234], ["B", 0.3042, 0.5649, 0.8623], ["O", 0.3385, 0.9717, 0.2089], ["O", 0.4001, 0.2164, 0.8091], ["B", 0.0851, 0.8042, 0.698], ["O", 0.1867, 0.3691, 0.4463], ["B", 0.8251, 0.5827, 0.4227], ["O", 0.0864, 0.5517, 0.7217], ["O", 0.9735, 0.9436, 0.4473], ["B", 0.582, 0.3718, 0.6178], ["B", 0.7407, 0.9426, 0.6489], ["B", 0.7203, 0.8104, 0.722], ["O", 0.3923, 0.3242, 0.4958], ["B", 0.8595, 0.8125, 0.4416], ["O", 0.0559, 0.6411, 0.4807], ["O", 0.8362, 0.2611, 0.5907], ["O", 0.5566, 0.1517, 0.3643], ["B", 0.109, 0.9993, 0.4304], ["O", 0.4037, 0.03, 0.8504], ["O", 0.4133, 0.304, 0.4189], ["O", 0.1274, 0.7021, 0.5826], ["B", 0.0413, 0.9598, 0.2726], ["O", 0.3008, 0.4978, 0.2041], ["O", 0.3519, 0.3897, 0.7824], ["O", 0.9233, 0.3483, 0.7621], ["O", 0.8002, 0.4808, 0.3899], ["O", 0.374, 0.8282, 0.5831], ["B", 0.1309, 0.2982, 0.6418], ["O", 0.5706, 0.3803, 0.2287], ["O", 0.7435, 0.4008, 0.7367], ["O", 0.711, 0.0401, 0.6313], ["O", 0.8765, 0.844, 0.8412], ["B", 0.1276, 0.2172, 0.2899], ["B", 0.8559, 0.9156, 0.8779], ["O", 0.8496, 0.1484, 0.4916], ["B", 0.2703, 0.0389, 0.2252], ["O", 0.8928, 0.0307, 0.5546], ["B", 0.0548, 0.4281, 0.7432], ["O", 0.2652, 0.9813, 0.7792], ["O", 0.0985, 0.1615, 0.6412], ["B", 0.1268, 0.5708, 0.4753], ["O", 0.0577, 0.6196, 0.8341], ["O", 0.9695, 0.0146, 0.903], ["B", 0.3232, 0.5375, 0.6177], ["B", 0.6387, 0.6485, 0.4858], ["O", 0.5065, 0.8675, 0.8988], ["O", 0.1348, 0.9556, 0.3876], ["O", 0.8129, 0.5493, 0.4718], ["O", 0.5665, 0.4687, 0.5929], ["O", 0.9637, 0.49, 0.622], ["O", 0.504, 0.864, 0.7854], ["O", 0.4849, 0.1937, 0.2887], ["B", 0.6073, 0.9982, 0.7975], ["O", 0.1942, 0.7815, 0.6912], ["O", 0.2104, 0.0991, 0.4597], ["B", 0.5986, 0.601, 0.31], ["B", 0.7393, 0.1207, 0.5906], ["O", 0.3417, 0.1828, 0.2249], ["B", 0.4713, 0.4057, 0.4557], ["O", 0.5895, 0.1895, 0.693], ["O", 0.154, 0.2904, 0.2473], ["O", 0.1516, 0.3829, 0.7463], ["O", 0.0206, 0.3217, 0.6489], ["O", 0.4054, 0.9816, 0.4232], ["B", 0.3985, 0.1362, 0.5909], ["B", 0.2642, 0.4298, 0.3338], ["O", 0.4468, 0.6008, 0.5931], ["B", 0.2051, 0.6751, 0.7131], ["O", 0.8761, 0.7222, 0.7716], ["O", 0.3251, 0.9606, 0.3445], ["O", 0.0436, 0.0745, 0.2911], ["O", 0.3077, 0.5015, 0.2903], ["O", 0.0823, 0.2388, 0.5189], ["O", 0.2949, 0.1407, 0.6173], ["O", 0.1147, 0.9386, 0.7105], ["B", 0.4352, 0.8406, 0.7417], ["O", 0.211, 0.5958, 0.4355], ["B", 0.2529, 0.7148, 0.5976], ["B", 0.2107, 0.0284, 0.7428], ["O", 0.7121, 0.3547, 0.3164], ["O", 0.9656, 0.4668, 0.8916], ["B", 0.6345, 0.9239, 0.8771], ["B", 0.0981, 0.5738, 0.8753], ["O", 0.8591, 0.5965, 0.3116], ["B", 0.9239, 0.5854, 0.5021], ["O", 0.4275, 0.5786, 0.877], ["B", 0.5367, 0.5623, 0.5733], ["B", 0.1549, 0.0914, 0.6166], ["B", 0.9402, 0.3564, 0.6208], ["O", 0.8321, 0.9065, 0.6282], ["O", 0.8621, 0.7168, 0.4091], ["O", 0.566, 0.5436, 0.4516], ["O", 0.7252, 0.8836, 0.8942], ["O", 0.5426, 0.4885, 0.3319], ["O", 0.7367, 0.7047, 0.703], ["O", 0.8144, 0.4274, 0.8182], ["B", 0.9971, 0.585, 0.5856], ["B", 0.5843, 0.2349, 0.3242], ["O", 0.2404, 0.503, 0.8194], ["B", 0.7904, 0.4786, 0.3404], ["B", 0.9289, 0.4992, 0.846], ["O", 0.1037, 0.4633, 0.5074], ["B", 0.3563, 0.076, 0.8126], ["O", 0.4665, 0.9506, 0.7111], ["O", 0.9489, 0.7006, 0.6927], ["O", 0.371, 0.0351, 0.5574], ["O", 0.1793, 0.2855, 0.3334], ["B", 0.3873, 0.9227, 0.5477], ["O", 0.3334, 0.7053, 0.7315], ["B", 0.9437, 0.137, 0.5215], ["O", 0.2471, 0.1676, 0.7415], ["B", 0.1247, 0.3565, 0.491], ["O", 0.2667, 0.4012, 0.6331], ["O", 0.6604, 0.0649, 0.5493], ["B", 0.4782, 0.9863, 0.4638], ["O", 0.6384, 0.1095, 0.7671], ["O", 0.0942, 0.7758, 0.3314], ["O", 0.9359, 0.8293, 0.2897], ["B", 0.231, 0.4894, 0.4187], ["B", 0.2551, 0.431, 0.2473], ["O", 0.8991, 0.5626, 0.5503], ["O", 0.6765, 0.0229, 0.8405], ["B", 0.1862, 0.8971, 0.3559], ["O", 0.1323, 0.9574, 0.2396], ["B", 0.9282, 0.9719, 0.5918], ["B", 0.8303, 0.8017, 0.7952], ["O", 0.6571, 0.7201, 0.2864], ["O", 0.4053, 0.8952, 0.5007], ["B", 0.3342, 0.2598, 0.7763], ["O", 0.7528, 0.8491, 0.7703], ["O", 0.0557, 0.9745, 0.5923], ["O", 0.7465, 0.7773, 0.4705], ["B", 0.3255, 0.2256, 0.4577], ["O", 0.2513, 0.608, 0.6243], ["B", 0.6651, 0.3327, 0.6967], ["O", 0.6076, 0.6372, 0.5331], ["O", 0.5336, 0.2403, 0.5985], ["O", 0.293, 0.507, 0.3749], ["B", 0.7098, 0.0946, 0.5025], ["O", 0.6209, 0.072, 0.4648], ["B", 0.8501, 0.7016, 0.7221], ["B", 0.4708, 0.256, 0.2476], ["O", 0.2281, 0.6083, 0.8911], ["B", 0.2504, 0.4272, 0.7818], ["H", 0.3753, 0.5936, 0.2077], ["H", 0.6541, 0.4211, 0.2488], ["H", 0.7613, 0.7694, 0.2857], ["H", 0.2812, 0.8711, 0.2115], ["H", 0.4623, 0.6339, 0.9064], ["H", 0.0566, 0.0247, 0.8912], ["H", 0.4441, 0.8937, 0.8829], ["H", 0.4704, 0.1096, 0.8694]]}, "structure_after_r2scan": {"lattice_angstrom": [[10.97, 0.0, 0.0], [-5.485, 9.5, 0.0], [0.0, 0.0, 27.478]], "sites_fractional": [["W", 0.1864, 0.6931, 0.0512], ["S", 0.8526, 0.3596, 0.9948], ["S", 0.8533, 0.3604, 0.1091], ["W", 0.3533, 0.0265, 0.052], ["S", 0.0195, 0.6936, 0.9945], ["S", 0.0205, 0.6932, 0.1088], ["W", 0.1865, 0.1938, 0.0515], ["S", 0.8531, 0.8595, 0.9951], ["S", 0.8534, 0.8599, 0.1091], ["W", 0.3529, 0.5262, 0.0516], ["S", 0.0193, 0.1938, 0.9947], ["S", 0.0202, 0.1938, 0.109], ["W", 0.5202, 0.8601, 0.0515], ["S", 0.186, 0.5256, 0.9944], ["S", 0.1865, 0.5273, 0.1084], ["W", 0.5197, 0.3599, 0.0517], ["S", 0.1872, 0.0265, 0.9949], ["S", 0.1864, 0.0275, 0.1087], ["W", 0.6867, 0.6929, 0.052], ["S", 0.3532, 0.3599, 0.9943], ["S", 0.3534, 0.36, 0.1087], ["W", 0.8535, 0.0269, 0.0519], ["S", 0.5203, 0.693, 0.9949], ["S", 0.5197, 0.6932, 0.1087], ["W", 0.6865, 0.1935, 0.0522], ["S", 0.3536, 0.8605, 0.9944], ["S", 0.353, 0.8588, 0.1085], ["W", 0.8532, 0.5266, 0.0517], ["S", 0.5199, 0.1929, 0.9947], ["S", 0.5194, 0.1933, 0.1091], ["W", 0.02, 0.8599, 0.0519], ["S", 0.6866, 0.5267, 0.9946], ["S", 0.6864, 0.5261, 0.109], ["W", 0.0195, 0.36, 0.0518], ["S", 0.6873, 0.0278, 0.995], ["S", 0.6864, 0.0263, 0.109], ["B", 0.4222, 0.044, 0.3786], ["O", 0.7005, 0.8986, 0.6981], ["B", 0.952, 0.7341, 0.3162], ["O", 0.6462, 0.4176, 0.6642], ["B", 0.8243, 0.3807, 0.7683], ["B", 0.5584, 0.0781, 0.7189], ["B", 0.2979, 0.5695, 0.8572], ["O", 0.3133, 0.9711, 0.2094], ["O", 0.3564, 0.1595, 0.8261], ["B", 0.0778, 0.7731, 0.7011], ["O", 0.1796, 0.3723, 0.4491], ["B", 0.8076, 0.5777, 0.4232], ["O", 0.1002, 0.5239, 0.715], ["O", 0.9485, 0.9334, 0.4501], ["B", 0.5745, 0.3989, 0.6216], ["B", 0.7515, 0.9482, 0.6523], ["B", 0.7433, 0.823, 0.7255], ["O", 0.3781, 0.3122, 0.4975], ["B", 0.8345, 0.8032, 0.4423], ["O", 0.0319, 0.633, 0.4797], ["O", 0.8113, 0.2441, 0.5888], ["O", 0.5507, 0.1545, 0.3661], ["B", 0.0851, 0.9921, 0.4336], ["O", 0.3939, 0.9802, 0.8557], ["O", 0.3836, 0.286, 0.4201], ["O", 0.1058, 0.695, 0.5814], ["B", 0.0182, 0.9585, 0.2774], ["O", 0.3006, 0.4883, 0.2067], ["O", 0.3084, 0.3343, 0.802], ["O", 0.918, 0.3365, 0.7573], ["O", 0.7903, 0.4767, 0.3913], ["O", 0.3493, 0.8495, 0.5865], ["B", 0.1232, 0.29, 0.6411], ["O", 0.5503, 0.3794, 0.2324], ["O", 0.7349, 0.3871, 0.7359], ["O", 0.7, 0.0231, 0.6302], ["O", 0.9147, 0.8545, 0.8413], ["B", 0.1031, 0.2152, 0.2927], ["B", 0.9126, 0.9472, 0.8747], ["O", 0.8369, 0.1273, 0.4908], ["B", 0.2493, 0.0362, 0.2306], ["O", 0.8931, 0.0267, 0.5563], ["B", 0.0535, 0.4046, 0.7415], ["O", 0.2646, 0.9431, 0.7821], ["O", 0.1238, 0.1698, 0.653], ["B", 0.1075, 0.5673, 0.4752], ["O", 0.0679, 0.6292, 0.8182], ["O", 0.0331, 0.0397, 0.8981], ["B", 0.2982, 0.5324, 0.6053], ["B", 0.6182, 0.6294, 0.4846], ["O", 0.5514, 0.8582, 0.8924], ["O", 0.114, 0.9549, 0.3904], ["O", 0.7911, 0.5458, 0.4726], ["O", 0.5425, 0.4998, 0.6102], ["O", 0.9643, 0.4729, 0.6183], ["O", 0.5152, 0.8635, 0.7808], ["O", 0.4964, 0.1829, 0.2857], ["B", 0.6124, 0.0005, 0.7925], ["O", 0.1877, 0.7558, 0.6888], ["O", 0.1842, 0.0886, 0.4648], ["B", 0.5841, 0.5816, 0.3168], ["B", 0.7234, 0.1011, 0.5893], ["O", 0.3241, 0.1794, 0.2354], ["B", 0.4473, 0.391, 0.4557], ["O", 0.577, 0.1842, 0.6883], ["O", 0.1367, 0.2889, 0.2502], ["O", 0.1386, 0.3474, 0.7506], ["O", 0.995, 0.2834, 0.6428], ["O", 0.3929, 0.9879, 0.4246], ["B", 0.4135, 0.1634, 0.5898], ["B", 0.2524, 0.4242, 0.3363], ["O", 0.4007, 0.576, 0.5701], ["B", 0.2109, 0.6552, 0.7098], ["O", 0.8684, 0.7017, 0.7758], ["O", 0.3117, 0.9766, 0.3467], ["O", 0.0155, 0.0729, 0.294], ["O", 0.3131, 0.4895, 0.2931], ["O", 0.07, 0.2406, 0.5207], ["O", 0.3113, 0.1436, 0.6228], ["O", 0.106, 0.9053, 0.7161], ["B", 0.4398, 0.8349, 0.7381], ["O", 0.1928, 0.5929, 0.4357], ["B", 0.2369, 0.7229, 0.5967], ["B", 0.1971, 0.9895, 0.7507], ["O", 0.7165, 0.3506, 0.3171], ["O", 0.9816, 0.5248, 0.8866], ["B", 0.6781, 0.9445, 0.8705], ["B", 0.1125, 0.6117, 0.8643], ["O", 0.8542, 0.5948, 0.3137], ["B", 0.9012, 0.5744, 0.5024], ["O", 0.4252, 0.5879, 0.8684], ["B", 0.5122, 0.5524, 0.5702], ["B", 0.1724, 0.1018, 0.6234], ["B", 0.9237, 0.3342, 0.6168], ["O", 0.8547, 0.9256, 0.6338], ["O", 0.8401, 0.7103, 0.4093], ["O", 0.5375, 0.5299, 0.4498], ["O", 0.792, 0.9429, 0.8883], ["O", 0.5465, 0.4713, 0.3389], ["O", 0.7514, 0.7138, 0.7049], ["O", 0.8238, 0.4279, 0.8148], ["B", 0.9827, 0.5691, 0.5838], ["B", 0.5876, 0.2312, 0.3236], ["O", 0.2106, 0.4749, 0.8229], ["B", 0.7849, 0.4752, 0.3414], ["B", 0.9403, 0.5215, 0.838], ["O", 0.0864, 0.4621, 0.5081], ["B", 0.3384, 0.0272, 0.8209], ["O", 0.4638, 0.9423, 0.7068], ["O", 0.9414, 0.6678, 0.6987], ["O", 0.3972, 0.071, 0.5539], ["O", 0.1525, 0.2835, 0.3366], ["B", 0.3765, 0.9393, 0.5481], ["O", 0.3411, 0.6973, 0.7292], ["B", 0.9357, 0.1294, 0.5219], ["O", 0.2154, 0.1218, 0.7559], ["B", 0.1127, 0.3579, 0.4928], ["O", 0.245, 0.401, 0.6244], ["O", 0.6468, 0.0401, 0.548], ["B", 0.4622, 0.978, 0.464], ["O", 0.6288, 0.1087, 0.7627], ["O", 0.0848, 0.7821, 0.3337], ["O", 0.9161, 0.8278, 0.2959], ["B", 0.2199, 0.4897, 0.4202], ["B", 0.2518, 0.423, 0.2497], ["O", 0.879, 0.5432, 0.5504], ["O", 0.6918, 0.0336, 0.8332], ["B", 0.1725, 0.9044, 0.3582], ["O", 0.1116, 0.9559, 0.2458], ["B", 0.9416, 0.9843, 0.5948], ["B", 0.8519, 0.8046, 0.7977], ["O", 0.6307, 0.7003, 0.2933], ["O", 0.3822, 0.8957, 0.502], ["B", 0.2934, 0.2067, 0.7937], ["O", 0.7852, 0.8642, 0.7729], ["O", 0.0738, 0.9979, 0.5942], ["O", 0.7181, 0.7631, 0.4702], ["B", 0.3033, 0.2117, 0.4608], ["O", 0.2502, 0.6188, 0.6199], ["B", 0.6546, 0.3271, 0.6958], ["O", 0.6042, 0.6019, 0.5326], ["O", 0.5386, 0.2854, 0.592], ["O", 0.2834, 0.5058, 0.3767], ["B", 0.696, 0.0686, 0.5012], ["O", 0.606, 0.042, 0.4634], ["B", 0.8475, 0.6858, 0.7262], ["B", 0.4619, 0.2497, 0.2508], ["O", 0.243, 0.6459, 0.8794], ["B", 0.2207, 0.3851, 0.7911], ["H", 0.3855, 0.5782, 0.2097], ["H", 0.6425, 0.419, 0.2468], ["H", 0.7343, 0.7577, 0.292], ["H", 0.2528, 0.8713, 0.2058], ["H", 0.4807, 0.6793, 0.8846], ["H", 0.1102, 0.0229, 0.8929], ["H", 0.4768, 0.8741, 0.8807], ["H", 0.4419, 0.0531, 0.8799]]}, "definitions": "The barrier for holes is the channel's valence edge less the insulator's, and that for electrons is the insulator's conduction edge less the channel's. By our own rule, the glass's valence edge passes over one filled level for every 20 anions, which in oxides usually puts it 0.2 to 0.7 eV under the highest, and with nitrogen can put it further. Its conduction edge passes over up to as many empty levels that are spread over fewer than ten atoms.", "notes_on_the_results": {"caveats": ["The barriers rest on the dipoles of the film's faces, which the potential and the assumed amount of hydrogen set, and the standard errors leave that out. The potential feels no long-range field, and nothing keeps a film unpolarised. So a stack's barriers are for the film's middle, between faces whose own can differ by up to 1 eV in the stacks that count. An insulator that is grown on a sheet may meet it quite differently, and its screening of the sheet's gap isn't included."]}, "run_times": ["r²SCAN and HSE06 on the channel in our DFT code, 2 runs (3 to 12 atoms): 22 to 28 s each on 16 vCPUs (AMD EPYC, Intel Xeon).", "melt, quench and vibrations of the glass with PET-MAD, 6 runs (130 atoms): 1,594 to 1,760 s each on 4 vCPUs (Intel Xeon).", "r²SCAN relaxation of the glass in our DFT code, 6 runs (130 atoms): 505 to 1,236 s each on 16 vCPUs (AMD EPYC, Intel Xeon).", "levels of the glass in our DFT code, once with HSE06 and twice with dielectric-dependent PBE0, 6 runs (130 atoms): 222 to 370 s each on 16 vCPUs (AMD EPYC, Intel Xeon).", "melt and quench of the film with PET-MAD, 16 runs (157 atoms): 2,784 to 7,481 s each on 4 vCPUs (AMD EPYC).", "relaxation of the sheet on the film with PET-MAD and D3, 16 runs (193 atoms): 373 to 783 s each on 4 vCPUs (AMD EPYC, Intel Xeon).", "r²SCAN+rVV10 relaxation of the stack in our DFT code, 16 runs (193 atoms): 59 to 143 s each on 16 vCPUs (AMD EPYC, Intel Xeon)."]}